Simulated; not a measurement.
{"formula": "SrBi2Ta2O9", "space_group": "Cmc2_1", "property": "a dopant's or impurity's charge states, levels and formation energy", "of": {"defect": "Al on Ta's site"}, "series": ["Guests on Ta's site in SrBi2Ta2O9 (Cmc2_1)", "Al on Ta's site in different crystals"], "results": {"r²SCAN": {"method": {"name": "r²SCAN supercell at one k-point, searched from several starting structures in PBEsol, corrected for its size, and set against HSE06's band edges, with the energies of the states that are stable or nearly so from a larger supercell of 252 atoms", "program": "VASP 6.6.1 for the supercells and the alignment of the band edges, and our DFT code for the host's permittivities, gap in HSE06 and competing phases, with our own scripts for the search, the relaxations and the size correction", "known_error": "As it's run here, against 16 measured levels of s and p elements on a site (12 in Si or Ge), this method was 0.09 eV off on average, or 7% of the gap (34% at worst), where guessing mid-gap is 31% off. That passed our mark. It gave no value for 2 more. The tests of the method as it's run here weren't blind: the calculation, and our rules for which values count, were refined after results on those cases had been seen, though nothing was fitted to them. Formation energies were checked only for 8 interstitial 3d metals in Si, and were 0.43 eV (16%) from measured ones on average, and mostly too low.", "formation_energies": "They are VASP's, all raised by 0.14 eV, which is our DFT code's difference from it on single points at a charge of −2, each with its own elements. That is because VASP's PAW files here are lighter. At a charge of +2 the shifted energy still lies about 0.22 eV above our DFT code's."}, "values": {"host_band_gap_in_HSE06_eV": 3.77, "stable_charges": [0, -2], "further_charges_may_be_stable": true, "transition_levels": [{"charges": "0/-2", "above_valence_band_eV": 1.11, "below_conduction_band_eV": 2.66}], "formation_energy_with_fermi_level_at_valence_band_top_eV": {"0": 2.61, "-2": 4.83}, "growth_for_these_energies": {"favours_the_defect": "most", "chemical_potentials_from_elements_at_0_K_eV": {"Al": -6.73, "Ta": -8.8}, "in_equilibrium_with": ["O₂ gas at 1000 K and 1 bar", "solid Bi₂O₃ from the Materials Project", "solid Bi₂Al₄O₉ from the Materials Project", "solid Sr₂AlTaO₆ from the Materials Project"]}}, "bader_charges": {"method": "Bader's partition of r²SCAN's density in our DFT code, on VASP's structures and spins, in units of e. They are usually much smaller than formal charges.", "by_the_cell's_charge": {"+4": {"guest": 2.6, "atom_that_it_replaces": 3.02, "nearest_neighbours": [{"element": "O", "count": 6, "mean_charge": -1.05, "in_the_perfect_crystal": -1.32}]}, "+2": {"guest": 2.6, "atom_that_it_replaces": 3.02, "nearest_neighbours": [{"element": "O", "count": 6, "mean_charge": -1.21, "in_the_perfect_crystal": -1.32}]}, "+1": {"guest": 2.61, "atom_that_it_replaces": 3.02, "nearest_neighbours": [{"element": "O", "count": 6, "mean_charge": -1.25, "in_the_perfect_crystal": -1.32}]}, "0": {"guest": 2.6, "atom_that_it_replaces": 3.02, "nearest_neighbours": [{"element": "O", "count": 6, "mean_charge": -1.23, "in_the_perfect_crystal": -1.32}]}, "−2": {"guest": 2.61, "atom_that_it_replaces": 3.02, "nearest_neighbours": [{"element": "O", "count": 6, "mean_charge": -1.41, "in_the_perfect_crystal": -1.32}]}}}, "second_code": {"method": "Our DFT code repeated the stable states in r²SCAN as single points on VASP's structures and spins, with its own PAW files and its own energies of the elements. It then searched each for a lower electronic state, with the spin free and the atoms held. The structures, the band edges, any change in a larger supercell and any hydrogen-like estimate are taken from the first calculation, so those aren't checked.", "levels_above_valence_band": {"(0/−2)": {"VASP_eV": 1.11, "dft_eV": 1.11, "difference_as_percent_of_the_gap": -0.1}}, "formation_energy_from_the_elements_in_mid_gap": {"VASP_eV": 3.0, "dft_eV": 3.14, "difference_as_percent": 4.7}, "search_by_charge": {"+4": "It found no state more than 0.05 eV lower.", "+2": "It found no state more than 0.05 eV lower.", "+1": "It found no state more than 0.05 eV lower.", "0": "It found no state more than 0.05 eV lower.", "−2": "It found no state more than 0.05 eV lower."}}}, "HSE06": {"method": {"name": "HSE06 supercell at one k-point, with the atoms relaxed from where r²SCAN left them after a search in PBEsol, and also from where the other hybrid did, and corrected for its size, with r²SCAN's changes of energy in a larger supercell of 252 atoms", "program": "Our DFT code, after the semilocal runs in VASP 6.6.1, with our own scripts for the search, the relaxations and the size correction", "known_error": "As it's run here, against 18 measured levels of s and p elements on a site (13 in Si or Ge), this method was 0.08 eV off on average, or 9% of the gap (36% at worst), and mostly too high, where guessing mid-gap is 32% off. That passed our mark. The tests of the method as it's run here weren't blind: the calculation, and our rules for which values count, were refined after results on those cases had been seen, though nothing was fitted to them."}, "values": {"host_band_gap_eV": 3.76, "stable_charges": null, "transition_levels": [{"charges": "+4/+2", "above_valence_band_eV": null, "below_conduction_band_eV": null}, {"charges": "+2/+1", "above_valence_band_eV": null, "below_conduction_band_eV": null}, {"charges": "+1/-2", "above_valence_band_eV": null, "below_conduction_band_eV": null}]}}, "DD-RSH-CAM": {"method": {"name": "DD-RSH-CAM supercell at one k-point, with the atoms relaxed from where r²SCAN left them after a search in PBEsol, and corrected for its size, with r²SCAN's changes of energy in a larger supercell of 252 atoms", "program": "Our DFT code, after the semilocal runs in VASP 6.6.1, with our own scripts for the search, the relaxations and the size correction", "known_error": "As it's run here, against 16 measured levels of s and p elements on a site (13 in Si or Ge), this method was 0.10 eV off on average, or 10% of the gap (42% at worst), and mostly too high, where guessing mid-gap is 31% off. That passed our mark. It gave no value for 2 more. The tests of the method as it's run here weren't blind: the calculation, and our rules for which values count, were refined after results on those cases had been seen, though nothing was fitted to them."}, "values": {"stable_charges": null, "transition_levels": null}}}, "formation_energy_from_the_elements_in_mid_gap": {"about": "The guest comes from its element at 0 K, and any atom that it replaces returns to its own, so no compound limits their chemical potentials. The Fermi level is in the middle of HSE06's gap, and each method has its own lowest charge there. The elements have r²SCAN's structures and magnetic orders in each method, but for weak moments and moves worth under 0.05 eV, and any change that r²SCAN found in a larger supercell is added in each. Unless it's noted otherwise, the r²SCAN and rev-vdW-DF2 values are VASP's, shifted by our DFT code's difference from it on single points in r²SCAN. The HSE06 value comes from the same code and supercells as its levels, with no dispersion forces. The rev-vdW-DF2 value comes from single points in VASP on r²SCAN's structures and spins, at each charge within 0.5 eV of the lowest in r²SCAN. HSE06's and rev-vdW-DF2's formation energies haven't been checked against measurements. HSE06's value rests on elemental Ta, and a hybrid is poorly suited to a metal with partly filled d bands.", "r²SCAN": {"program": "VASP, shifted towards our DFT code", "charge": -2, "energy_eV": 3.14}, "HSE06": {"program": "our DFT code", "charge": -2, "energy_eV": 3.22, "by_charge_with_fermi_level_at_valence_band_top_eV": {"−2": 6.98}}, "rev-vdW-DF2": {"program": "VASP, shifted towards our DFT code", "charge": -2, "energy_eV": 2.79}, "agreement": {"on_the_sign": "they agree", "spread_eV": 0.43, "spread_as_percent_of_the_mean_size": 14}}, "explaining_quantities": {"about": "These are for the first supercell, and the charges that came out stable, except those whose energy is only an estimate. Each functional relaxes from the last one's structure, and stops once it's predicted to gain under 8 meV more (16 in r²SCAN, after its first step), so distances may be a few hundredths of an Å off its own minimum, or still the last one's. One k-point can split bonds that should be equal, by as much as 6% for a soft centre in a narrow gap, and so a splitting of that size doesn't show a real distortion. A guest's move off its site may be false too. Orbitals are Kohn–Sham ones at the supercell's one k-point, which misses the band edges, and count from that functional's own valence-band top with no correction for the cell's charge, so they aren't transition levels. The nearest atoms needn't all be bonded.", "host_band_edges_on_r²SCAN's_structure_with_the_mean_potentials_aligned": {"r²SCAN": {"valence_band_top_eV": 0.0, "conduction_band_bottom_eV": 2.92}, "HSE06": {"valence_band_top_eV": -0.57, "conduction_band_bottom_eV": 3.2}}, "host_static_permittivity_in_r²SCAN_principal_values": [65.8, 75.7, 85.4], "r²SCAN": {"moments_and_shares": "within VASP's atomic spheres", "nearest_atoms_of_the_replaced_atom_Å": {"O": [1.89, 1.95, 1.96, 2.01, 2.03, 2.12]}, "by_charge": {"+4": {"is_settled": false, "nearest_atoms_Å": {"O": [1.77, 1.8, 1.86, 1.88, 1.94, 2.1]}, "guest_off_its_site_Å": 0.42, "largest_move_of_a_host_atom_Å": 1.17, "the_cell's_moment_μB": 2, "moment_on_the_guest_μB": -0.01, "highest_filled_orbital": {"eV": -0.02, "percent_on_the_guest": 0}, "lowest_empty_orbital": {"eV": 0.38, "percent_on_the_guest": 0}}, "+2": {"is_settled": false, "nearest_atoms_Å": {"O": [1.83, 1.9, 1.9, 1.91, 1.92, 2.11]}, "guest_off_its_site_Å": 0.41, "largest_move_of_a_host_atom_Å": 2.08, "the_cell's_moment_μB": 2, "moment_on_the_guest_μB": 0.0, "highest_filled_orbital": {"eV": 0.01, "percent_on_the_guest": 0}, "lowest_empty_orbital": {"eV": 0.47, "percent_on_the_guest": 1}}, "+1": {"is_settled": false, "nearest_atoms_Å": {"O": [1.89, 1.91, 1.91, 1.93, 1.93, 2.0]}, "guest_off_its_site_Å": 0.29, "largest_move_of_a_host_atom_Å": 1.99, "the_cell's_moment_μB": 1, "moment_on_the_guest_μB": 0.0, "highest_filled_orbital": {"eV": 0.38, "percent_on_the_guest": 1}, "lowest_empty_orbital": {"eV": 1.45, "percent_on_the_guest": 0}}, "0": {"nearest_atoms_Å": {"O": [1.82, 1.85, 1.88, 1.91, 1.95, 2.01]}, "guest_off_its_site_Å": 0.32, "largest_move_of_a_host_atom_Å": 1.1, "the_cell's_moment_μB": 0, "highest_filled_orbital": {"eV": 0.28, "percent_on_the_guest": 0}, "lowest_empty_orbital": {"eV": 3.29, "percent_on_the_guest": 0}}, "-2": {"nearest_atoms_Å": {"O": [1.89, 1.92, 1.93, 1.95, 1.96, 2.05]}, "guest_off_its_site_Å": 0.07, "largest_move_of_a_host_atom_Å": 0.28, "the_cell's_moment_μB": 0, "highest_filled_orbital": {"eV": 0.09, "percent_on_the_guest": 0}, "lowest_empty_orbital": {"eV": 3.24, "percent_on_the_guest": 0}}}}, "HSE06": {"moments_and_shares": "Hirshfeld's and Voronoi's, in our DFT code", "nearest_atoms_of_the_replaced_atom_Å": {"O": [1.88, 1.94, 1.95, 2.01, 2.04, 2.09]}, "by_charge": {"+4": {"is_settled": false, "nearest_atoms_Å": {"O": [1.77, 1.77, 1.83, 1.89, 1.96, 2.17]}, "guest_off_its_site_Å": 0.49, "largest_move_of_a_host_atom_Å": 1.21, "the_cell's_moment_μB": 2, "moment_on_the_guest_μB": 0.02, "highest_filled_orbital": {"eV": -0.06, "percent_on_the_guest": 0}, "lowest_empty_orbital": {"eV": 1.79, "percent_on_the_guest": 1}}, "+2": {"is_settled": false, "nearest_atoms_Å": {"O": [1.79, 1.9, 1.9, 1.92, 1.93, 2.24]}, "guest_off_its_site_Å": 0.44, "largest_move_of_a_host_atom_Å": 2.1, "the_cell's_moment_μB": 2, "moment_on_the_guest_μB": 0.02, "highest_filled_orbital": {"eV": -0.06, "percent_on_the_guest": 0}, "lowest_empty_orbital": {"eV": 1.88, "percent_on_the_guest": 2}}, "+1": {"is_settled": false, "nearest_atoms_Å": {"O": [1.88, 1.92, 1.93, 1.94, 1.95, 1.99]}, "guest_off_its_site_Å": 0.28, "largest_move_of_a_host_atom_Å": 2.01, "the_cell's_moment_μB": 1, "moment_on_the_guest_μB": 0.01, "highest_filled_orbital": {"eV": 0.33, "percent_on_the_guest": 1}, "lowest_empty_orbital": {"eV": 2.98, "percent_on_the_guest": 1}}, "-2": {"is_settled": false, "nearest_atoms_Å": {"O": [1.89, 1.92, 1.94, 1.97, 1.98, 2.04]}, "guest_off_its_site_Å": 0.07, "largest_move_of_a_host_atom_Å": 0.28, "the_cell's_moment_μB": 0, "highest_filled_orbital": {"eV": 0.04, "percent_on_the_guest": 0}, "lowest_empty_orbital": {"eV": 4.12, "percent_on_the_guest": 0}}}}}, "structure": {"host": {"relaxed_in": "r²SCAN", "relaxed_by": "our DFT code", "cell": {"a": 25.143, "b": 5.553, "c": 5.558}, "sites": [["Sr", "4a", 0, 0.2478, 0], ["Bi", "8b", 0.1999, 0.2819, 0.0875], ["Ta", "8b", 0.0833, 0.2521, 0.4973], ["O", "4a", 0, 0.2068, 0.4833], ["O", "8b", 0.0675, 0.4914, 0.7453], ["O", "8b", 0.0836, 0.0127, 0.2263], ["O", "8b", 0.1567, 0.317, 0.4776], ["O", "8b", 0.2503, 0.0204, 0.2961]], "starting_structure": "a measured one from the Crystallography Open Database"}, "defect_in_r²SCAN": {"supercell_vectors_Å": [[0.0, 0.0, -11.117], [0.0, 11.105, -5.558], [12.571, -2.776, 0.0]], "the_16_nearest_atoms_from_the_guest_by_charge_Å": {"+4, not settled": [["O", 0.4, -1.22, -1.23], ["O", -1.79, -0.04, 0.18], ["O", 0.01, 1.47, -1.15], ["O", -0.05, -1.21, 1.44], ["O", 1.44, 0.84, 1.0], ["O", 0.31, 1.42, 1.52], ["Sr", -1.82, 0.11, -2.61], ["Sr", -1.86, -2.64, 0.18], ["Sr", -1.79, 2.93, 0.23], ["Sr", -1.82, 0.18, 3.04], ["Ta", 0.32, -2.65, -2.5], ["Ta", 0.29, 2.84, -2.49], ["Bi", 3.14, 0.36, -2.3], ["Ta", 0.22, -2.57, 2.96], ["O", -1.78, -2.41, -2.6], ["O", -3.48, 1.51, -1.16]], "+2, not settled": [["O", -1.81, -0.2, -0.07], ["O", 0.03, 1.36, 1.33], ["O", 0.22, -1.37, 1.3], ["O", 0.32, -1.28, -1.38], ["O", 0.08, 1.38, -1.34], ["O", 2.1, -0.05, 0.26], ["O", 2.81, 0.68, -0.48], ["Sr", -1.68, -2.75, -0.01], ["Sr", -1.69, 0.04, -2.76], ["Sr", -1.67, 0.04, 2.78], ["Sr", -1.69, 2.81, -0.02], ["Ta", 0.4, -2.67, -2.69], ["Ta", 0.39, -2.69, 2.68], ["Ta", -3.82, 0.05, 0.0], ["Ta", 0.41, 2.71, -2.69], ["Ta", 0.35, 2.76, 2.69]], "+1, not settled": [["O", -1.88, -0.2, -0.06], ["O", 0.15, -1.38, 1.31], ["O", 0.22, -1.29, -1.39], ["O", -0.11, 1.37, 1.35], ["O", -0.05, 1.38, -1.34], ["O", 1.97, 0.15, 0.32], ["O", 2.71, 0.79, -0.58], ["Sr", -1.8, 0.03, -2.73], ["Sr", -1.79, -2.74, 0.0], ["Sr", -1.78, 0.03, 2.77], ["Sr", -1.79, 2.8, -0.01], ["Ta", 0.29, -2.69, -2.68], ["Ta", 0.29, -2.7, 2.69], ["Ta", 0.28, 2.7, -2.69], ["Ta", 0.23, 2.74, 2.7], ["Ta", -3.9, 0.05, 0.01]], "0": [["O", 0.31, -1.2, -1.34], ["O", -1.85, -0.08, 0.07], ["O", 1.47, 0.85, 0.82], ["O", 0.14, -1.35, 1.35], ["O", -0.07, 1.46, -1.29], ["O", 0.18, 1.41, 1.41], ["Sr", -1.83, -2.64, 0.12], ["Sr", -1.83, 0.11, -2.66], ["Sr", -1.77, 0.14, 2.87], ["Sr", -1.78, 2.88, 0.09], ["Ta", 0.28, -2.63, -2.61], ["Ta", 0.26, -2.58, 2.8], ["Ta", 0.27, 2.81, -2.61], ["Ta", -3.94, 0.13, 0.1], ["Bi", 3.24, 0.29, -2.39], ["O", -1.82, -2.41, -2.74]], "-2": [["O", 1.85, 0.36, -0.09], ["O", -0.31, 1.32, 1.36], ["O", 0.04, -1.42, 1.31], ["O", 0.07, -1.35, -1.41], ["O", -0.32, 1.36, -1.37], ["O", -2.04, -0.25, -0.05], ["Sr", -1.99, -0.04, -2.71], ["Sr", -1.99, 2.72, 0.02], ["Sr", -1.98, -0.05, 2.74], ["Sr", -1.98, -2.76, 0.02], ["Bi", 2.8, 0.12, -2.08], ["Bi", 2.86, 2.42, 0.51], ["Ta", 0.05, 2.66, 2.71], ["Ta", 0.05, 2.68, -2.7], ["Ta", 0.07, -2.75, 2.69], ["Ta", 0.08, -2.76, -2.69]]}}}, "notes": {"on all the methods": ["Charges from +4 to −2 were calculated, in a supercell of 112 atoms whose images lie 11.1 Å apart. There, at one mean-value k-point, away from Γ, VASP relaxed 182 defect structures with PBEsol, and then, with r²SCAN, the best at each charge that the defect held. A relaxation stops, often at its first step in the second functional, once it is predicted to gain under 4 meV more in the first or 8 meV in the second (16 after its first step), and that gain is counted. One that runs out of steps may have up to 50 meV left. The size correction (after Kumagai and Oba) uses a static permittivity of 66 to 85 by axis. Of the structures in PBEsol, 68 began from random distortions, at charges of +4, +3, +2, +1, 0, −1 and −2, and 35 of these came to no usable end. Where PBEsol left other forms near the best there, the lowest few were relaxed in r²SCAN too. Next, ten in PBEsol began from the best structure of a nearby charge. Last, at 0, 16 in PBEsol began with two of the host's O atoms joined. That stage, with its finds carried to nearby charges, lowered the first supercell's own state by 0.48 eV at +3, 0.83 eV at +2 and 0.09 eV at +1. Since the first supercell's size can decide between close structures, two more of them, at a charge of +4, were relaxed in r²SCAN in a larger one too. No clearly lower state came of that. Afterwards the best structure was relaxed again in r²SCAN with another net moment: 2 μB at +4. Such starting structures were picked by the spins that a hybrid or a second code had found in a first pass, by close d orbitals, or by the next charge's new spin. That gave a lower state, in the first supercell by 0.24 eV at +4 (from 0 to 2 μB).", "Every value leaves out spin–orbit coupling, which in r²SCAN narrows the host's gap by 0.02 eV (1%).", "The host was relaxed with its symmetry kept. On a coarser k-mesh that both codes took, VASP's gap with the supercell's PAW files differs from our DFT code's in HSE06 by −0.061 eV (−1.6%), and in DD-RSH-CAM by −0.062 eV (−1.4%). The conduction-band bottom is set by our DFT code's gap, so depths below it from VASP's cells would change by as much against VASP's own.", "DD-RSH-CAM's share of exact exchange comes from the electronic permittivity in r²SCAN, and wasn't made self-consistent. Fitted to the screening in the random-phase approximation on r²SCAN's bands, its inverse range is 1.40 Å⁻¹.", "The search can still miss a lower structure. In 91 settled defects of a random sample, twelve further random starting structures at each charge that they held lowered the least energy at some Fermi level by over 0.1 eV in 11, in r²SCAN's first supercell. The median of those falls was 0.4 eV (17% of the gap), and the largest 1.9 eV. Counting unstable charges too, 27 of 424 states fell by over 0.1 eV. This record's values include no such further random structures.", "At a charge of +3 and +1, the stage with random starts replaced the search's earlier state, for a gain of under 0.5 eV. That earlier state didn't go on to any larger supercell or hybrid, where it could be the lower. ", "To scale any error here, 0.1 eV is 2.7% of this crystal's gap in HSE06. The tests and other runs of ours that the methods' notes cite mostly used earlier builds of the programs."], "on r²SCAN": ["Aligned by the mean electrostatic potential, HSE06's valence-band top lies 0.57 eV below r²SCAN's, and its conduction-band bottom 0.28 eV above r²SCAN's, whose gap is 2.92 eV with the supercell's settings. Unless it is said below, a deep level stays put while those edges move, so its depth changes by that edge's shift.", "With r²SCAN, VASP also relaxed the states that are stable or nearly so in a larger supercell, of 252 atoms whose images lie 15.1 Å apart, and corrected them likewise. That changed their energies by +0.21 eV at +4, +0.10 eV at +3, −0.07 eV at +2, −0.03 eV at +1, 0.00 eV at 0, −0.05 eV at −1, −0.02 eV at −1 with the hole trapped and +0.02 eV at −2. The results include those changes, while the structures and the relaxation that follows a capture are the first cell's. Any other charge takes the change of the nearest one that was repeated without a trapped carrier. Counting from the valence-band top, the first cell alone gave (+1/0) at 1.03 eV; (0/−2) at 1.10 eV. Not all of that is settled.", "The level (0/−2) takes more than one electron at once, but there the charge −1 lies 0.04 eV higher with its hole self-trapped (and its self-interaction taken out), so near that a negative U isn't shown.", "At a charge of −2, it has 6 O at 1.89 to 2.05 Å, where Ta had 6 O at 1.88 to 2.11 Å. At a charge of 0, it has 6 O at 1.82 to 2.01 Å, where Ta had 6 O at 1.88 to 2.11 Å, and lies 0.3 Å off the site, and one O atom has moved 1.1 Å off its site, and two O have formed a bond of 1.53 Å. At a charge of +1, with one unpaired electron and 88% of the atoms' spin on two O, it has 6 O at 1.89 to 2.00 Å, where Ta had 6 O at 1.88 to 2.11 Å, and lies 0.3 Å off the site, and one O atom has moved 2.0 Å towards the defect's site, and two O have formed a bond of 1.34 Å. At a charge of +2, with two unpaired electrons and 77% of the atoms' spin on two O, it has 6 O at 1.83 to 2.11 Å, where Ta had 6 O at 1.88 to 2.11 Å, and lies 0.4 Å off the site, and one O atom has moved 2.1 Å towards the defect's site, and two O have formed a bond of 1.26 Å. At a charge of +4, with two unpaired electrons and 74% of the atoms' spin on four O, it has 6 O at 1.77 to 2.10 Å, where Ta had 6 O at 1.88 to 2.11 Å, and lies 0.4 Å off the site, and one O atom has moved 1.2 Å off its site, and two O have formed a bond of 1.37 Å.", "The following capture's numbers are only for information, and aren't settled, since one of its two states is never stable. At a charge of −1 the defect can capture an electron from the conduction-band bottom, which frees 2.69 eV. The atoms then move, by 5.5 amu^½ Å in mass-weighted distance, and give 1.22 eV to phonons, so the emission peaks at 1.47 eV. Of that relaxation, 0.33 eV is the correction for the cell's size, mostly for the ions' polarisation beyond it. The motion and its forces are only those within the cell. By the forces that set off that motion, the phonons' mean energy is 46 meV, and so the Huang–Rhys factor is 27. That makes the band 0.56 eV wide at half its height in the cold, and 0.66 eV at 300 K. The two states' parabolas cross 0.44 eV up, which is the classical barrier to capture without light. Any error in HSE06's gap passes into these energies. This capture is at the level (−1/−2), 1.07 eV above the valence-band top and 2.69 eV below the conduction-band bottom. That isn't among the levels above, since the state at a charge of −1 misses being stable by 0.04 eV where it comes nearest. In that state the hole traps itself. 75% of its orbital is on one O, with 10% on another O nearby. The first O's bond to Al, of 1.89 Å, hardly changes, and its 2 bonds to Bi, of 2.22 to 2.37 Å, lengthen by 0.24 Å.", "At a charge of +1, but for the move of the valence-band top to HSE06's, holes are bound hardly more deeply than in the perfect crystal, if at all, and may lie on the host. So that charge isn't counted. Whether a charge more positive than 0 is stable isn't known, since that turns on an energy that this method can't give.", "These numbers aren't settled, and are only for information. With the Fermi level at the valence-band top, the formation energy came out at −0.17 eV at a charge of +4, 0.34 eV at +3, 0.61 eV at +2 and 1.55 eV at +1.", "With the Fermi level at the valence-band top, the formation energy is 3.76 eV at a charge of −1. By these runs that charge is never stable.", "O₂ is taken as no richer than at 1000 K and 1 bar, and all else is at 0 K. With the Fermi level less than 1.35 eV below the conduction-band bottom its energy is below zero, so it would form until it had pushed the Fermi level back.", "In such a compound of Bi and Ta, HSE06's gap may be too wide as well as too narrow, and the levels' depths err with it. The edges' error also passes into the formation energies of charged states, and of those with a shallow or localised carrier.", "The chemical potentials rest on energies at 0 K in r²SCAN, by our DFT code, of the elements, the host and any competing phases, each relaxed within its symmetry and searched for lower magnetic states in small cells. Those phases were picked from lists of known and predicted crystals by earlier calculations and learned potentials' estimates, so one may have been missed. Unmeasured cells that seem to be only the host with a little of the guest weren't counted.", "The potentials depend on a compound of which our lists have no measured structure. If it isn't really so stable, the defect would usually cost less.", "Between the charges +4 and +2 this Al's Bader charge changes by only 0.01 e, so the carriers that make that difference probably lie mostly on the host's atoms.", "Between the charges +2 and +1 this Al's Bader charge changes by only 0.01 e, so the carriers that make that difference probably lie mostly on the host's atoms.", "Between the charges +1 and 0 this Al's Bader charge changes by only 0.01 e, so the carriers that make that difference probably lie mostly on the host's atoms.", "Between the charges 0 and −2 this Al's Bader charge changes by only 0.01 e, so the carriers that make that difference probably lie mostly on the host's atoms.", "This Al has no valence electron left to give once the defect's charge is −2, so at 0 the further holes are on the host's atoms.", "Only the nearest neighbours are listed, so longer bonds may be left out."], "on HSE06": ["Our DFT code then relaxed the perfect cell and twelve of the defect's structures in HSE06, on the same lattice. The perfect cell's atoms moved by up to 0.07 Å, which gained 0.29 eV, and the defect's structures were given the same moves beforehand. The valence-band top and the gap of 3.76 eV are HSE06's by our DFT code for the crystal's own cell, whose atoms were relaxed likewise, but on a k-mesh and with its symmetry kept. That narrowed the gap by 0.01 eV.", "The study in r²SCAN has these doubts. At a charge of +1, but for the move of the valence-band top to HSE06's, holes are bound hardly more deeply than in the perfect crystal, if at all, and may lie on the host. So that charge isn't counted. Whether a charge more positive than 0 is stable isn't known, since that turns on an energy that this method can't give. The hybrid started only from its structures and what those became in the other hybrid, so a level beside a charge of +1 isn't settled here either.", "At each structure's end our DFT code searched for a lower electronic state, with the net spin free. The atoms were held in that search, so it can miss a state that is lower only once they have moved. For the states that count it found none more than 0.03 eV lower.", "At a charge of +4 the defect was also relaxed from the structure and spin that it has in DD-RSH-CAM, which gave no clearly lower state that it holds tightly.", "With r²SCAN, VASP also relaxed the states that are stable or nearly so in a larger supercell, of 252 atoms whose images lie 15.1 Å apart, and corrected them likewise. That changed their energies by +0.21 eV at +4, +0.10 eV at +3, −0.07 eV at +2, −0.03 eV at +1, 0.00 eV at 0, −0.02 eV at −1 and +0.02 eV at −2. HSE06 wasn't run in that cell, and its energies at those charges are given the same changes. Any other charge takes the change of the nearest one that was repeated without a trapped carrier. Where its own hole is spread and not trapped, that state takes the change of the one without it.", "As the Fermi level rises through the gap, the defect's charge seems to go from +4 to +2, then +1, then −2. (+4/+2) isn't settled, and came out 0.19 eV above the valence-band top and 3.57 eV below the conduction-band bottom. It takes more than one electron at once (negative U), and there the charge +3 lies 0.22 eV higher. (+2/+1) isn't settled, and came out 0.96 eV above the valence-band top and 2.80 eV below the conduction-band bottom. (+1/−2) isn't settled, and came out 1.21 eV above the valence-band top and 2.55 eV below the conduction-band bottom. It takes more than one electron at once (negative U), and there the charge 0 lies 0.07 eV higher and −1 lies 0.34 eV higher.", "Not all of that study's levels are settled.", "At a charge of −2, it has 6 O at 1.89 to 2.04 Å, where Ta had 6 O at 1.87 to 2.09 Å. At a charge of +1, with one unpaired electron and 91% of the atoms' spin on two O, it has 6 O at 1.88 to 1.99 Å, where Ta had 6 O at 1.87 to 2.09 Å, and lies 0.3 Å off the site, and one O atom has moved 2.0 Å towards the defect's site, and two O have formed a bond of 1.30 Å. At a charge of +2, with two unpaired electrons and 89% of the atoms' spin on two O, it has 5 O at 1.79 to 1.93 Å, where Ta had 6 O at 1.87 to 2.09 Å (of which 1 O is now 2.24 Å away), and lies 0.4 Å off the site, and one O atom has moved 2.1 Å towards the defect's site, and two O have formed a bond of 1.19 Å. At a charge of +4, with two unpaired electrons and 80% of the atoms' spin on three O, it has 5 O at 1.77 to 1.96 Å, where Ta had 6 O at 1.87 to 2.09 Å (of which 1 O is now 2.17 Å away), and lies 0.5 Å off the site, and one O atom has moved 1.2 Å off its site, and two O have formed a bond of 1.31 Å.", "At a charge of 0 it can rearrange, but the best such structure that was found misses being stable by 0.07 eV where it comes nearest: it has 6 O at 1.83 to 2.01 Å, where Ta had 6 O at 1.87 to 2.09 Å, and lies 0.3 Å off the site, and one O atom has moved 1.1 Å off its site, and two O have formed a bond of 1.49 Å.", "The defect's own relaxation in HSE06 gained 0.30 eV at +4, 0.25 eV at +3, 0.44 eV at +2, 0.21 eV at +1, 0.05 eV at 0, 0.18 eV at −1 and 0.03 eV at −2.", "The following capture's numbers are only for information, and aren't settled, since one of its two states isn't counted as stable. At a charge of +1 the defect can capture an electron from the conduction-band bottom, which frees 2.48 eV. The atoms then rearrange, by 16.0 amu^½ Å in mass-weighted distance, and give 2.03 eV to phonons, so the emission peaks at 0.45 eV. Of that relaxation, 0.30 eV is the correction for the cell's size, mostly for the ions' polarisation beyond it. The motion and its forces are only those within the cell. An atom moves by 1.5 Å or more, even to the nearest copy of the final structure. Any error in HSE06's gap passes into these energies. So this capture's relaxation probably includes a step from one well to another, which one pair of parabolas doesn't describe, and no phonon energy, Huang–Rhys factor, barrier or width is given. This capture is at the level (+1/0), 1.28 eV above the valence-band top and 2.48 eV below the conduction-band bottom. That isn't among the levels above, since the state at a charge of 0 misses being stable by 0.07 eV where it comes nearest. In that state, it has 6 O at 1.83 to 2.01 Å, where Ta had 6 O at 1.87 to 2.09 Å, and lies 0.3 Å off the site, and one O atom has moved 1.1 Å off its site, and two O have formed a bond of 1.49 Å.", "That near the valence-band top, and at so high a charge, (+4/+2) may not lie in the gap at all, given the error of the correction for the cell's size.", "In such a compound of Bi and Ta, HSE06's gap may be too wide as well as too narrow, and the levels' depths err with it.", "The search can miss holes that are trapped on separate anions, and the hybrid was given a further start for them only where its notes say so, on one choice of atoms. So a state with several holes may lie lower than any here, by some tenths of an eV or more, which would move or add levels on the valence band's side.", "Only the nearest neighbours are listed, so longer bonds may be left out."], "on DD-RSH-CAM": ["Our DFT code then relaxed the perfect cell and eleven of the defect's structures in DD-RSH-CAM, on the same lattice. The perfect cell's atoms moved by up to 0.13 Å, which gained 1.07 eV, and the defect's structures were given the same moves beforehand. The valence-band top and the gap of 4.43 eV are DD-RSH-CAM's by our DFT code for the crystal's own cell, whose atoms were relaxed likewise, but on a k-mesh and with its symmetry kept. That narrowed the gap by 0.03 eV. DD-RSH-CAM's share of exact exchange falls from 100% at short range to 19% at long range, which is the inverse of the crystal's electronic permittivity, and is half way between at 0.3 Å. Where a band edge is made of d levels whose shell isn't full, DD-RSH-CAM's gap can be far too wide: by 1 to 3 eV in the monoxides from MnO to NiO (Liu et al., 2020, J. Phys.: Condens. Matter 32, 015502). In our tests it is 0.7 eV too wide in TiO₂, whose shell is empty, and in LiCoO₂, whose cobalt has no moment, it is 6.5 eV where HSE06 gives 4.2.", "At each structure's end our DFT code searched for a lower electronic state, with the net spin free. The atoms were held in that search, so it can miss a state that is lower only once they have moved. For the states that count it found none more than 0.03 eV lower.", "With r²SCAN, VASP also relaxed the states that are stable or nearly so in a larger supercell, of 252 atoms whose images lie 15.1 Å apart, and corrected them likewise. That changed their energies by +0.21 eV at +4, +0.10 eV at +3, −0.07 eV at +2, −0.03 eV at +1, 0.00 eV at 0, −0.02 eV at −1 and +0.02 eV at −2. DD-RSH-CAM wasn't run in that cell, and its energies at those charges are given the same changes. Any other charge takes the change of the nearest one that was repeated without a trapped carrier. Where its own hole is spread and not trapped, that state takes the change of the one without it.", "Its levels in DD-RSH-CAM aren't settled, since not every run finished soundly.", "That puts (+4/+2) 3.38 eV, (+2/+1) 2.82 eV, (+1/0) 2.71 eV and (0/−2) 2.66 eV below HSE06's conduction-band bottom. Not all of that study's levels are settled.", "These further numbers aren't settled. By DD-RSH-CAM's own states, at +4, +3, +2, +1, 0, −1 and −2, (+4/+2) lies 0.62 eV above the valence-band top, the metastable (−1/−2) lies 1.57 eV above the valence-band top, (+2/+1) lies 1.57 eV above the valence-band top and (+1/−2) lies 1.73 eV above the valence-band top."]}, "run_times": ["HSE06 single point, with a search for lower states, in our DFT code (112 atoms): 26 s on one H200.", "HSE06 relaxation, with a search for lower states, in our DFT code (112 atoms): 28 s on one H100.", "HSE06 band edges of the host in our DFT code (28 atoms): 61 s on 16 vCPUs (AMD EPYC).", "HSE06 relaxation of the host's own cell in our DFT code (28 atoms): 318 s on 8 vCPUs (AMD EPYC).", "HSE06 band edges of the host in our DFT code (28 atoms): 111 s on 8 vCPUs (AMD EPYC).", "HSE06 relaxation, with a search for lower states, in our DFT code, 12 runs (112 atoms): 1,593 to 19,125 s each on 8 vCPUs (AMD EPYC, Intel Xeon).", "DD-RSH-CAM single point, with a search for lower states, in our DFT code (112 atoms): 41 s on one H200.", "DD-RSH-CAM relaxation, with a search for lower states, in our DFT code (112 atoms): 42 s on one H100.", "DD-RSH-CAM band edges of the host in our DFT code (28 atoms): 129 s on 16 vCPUs (AMD EPYC).", "DD-RSH-CAM relaxation of the host's own cell in our DFT code (28 atoms): 524 s on 8 vCPUs (AMD EPYC).", "DD-RSH-CAM band edges of the host in our DFT code (28 atoms): 783 s on 8 vCPUs (Intel Xeon).", "DD-RSH-CAM relaxation, with a search for lower states, in our DFT code, 11 runs (112 atoms): 3,119 to 36,068 s each on 8 vCPUs (AMD EPYC, Intel Xeon).", "DD-RSH-CAM relaxation, with a search for lower states, in our DFT code, which ended unfinished: 21,604 s on 8 vCPUs (Intel Xeon).", "HSE06 single point, with a search for lower states, in our DFT code (112 atoms): 484 s on 8 vCPUs (AMD EPYC).", "HSE06 single point of a reference in our DFT code, 2 runs (1 atoms): 11 to 27 s each on 8 vCPUs (AMD EPYC).", "r²SCAN single point, with a search for lower states, in our DFT code, 6 runs (112 atoms): 124 to 637 s each on 8 vCPUs (AMD EPYC, Intel Xeon).", "r²SCAN single point of a reference in our DFT code, 2 runs (1 atoms): 3 to 4 s each on 8 vCPUs (AMD EPYC).", "G₀W₀ of the host in our DFT code (28 atoms): 226 s on 16 vCPUs (AMD EPYC).", "G₀W₀ of a doped supercell in our DFT code (112 atoms): 222 s on 16 vCPUs (AMD EPYC)."]}